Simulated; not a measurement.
{"formula": "Hf2Ir3Zn2", "space_group": "C2/m", "property": "optical response and colour of a metal", "method": {"name": "r²SCAN", "program": "dft", "known_error": "In our tests on 21 metals, its reflectance near 633 nm missed the measured one by 4 percentage points in the median, but by 19 to 28 in copper, TiN and AuAl₂, and in an earlier test by 38 in VN."}, "notes": ["The spectrum is that of independent particles, without local fields or spin–orbit coupling. The free electrons' damping isn't calculated, but taken as 0.1 eV. The transitions between bands are smeared by 0.1 eV, and their lifetimes, which would smooth peaks and dips, are left out.", "A reflectance is a flat surface's at normal incidence, and the colour is that of its mirror reflection in daylight. They and ε are means over polarisations. The film is free-standing and has that mean ε, and the sunlight is AM1.5G. The sphere is far smaller than the wavelength, and a value for a range is a mean over photon energy.", "The lowest plasmon is taken as the first energy at which ε₁ rises through zero with an ε₂ under 2, or under 5 if that zero is sharp. The strongest peak of energy loss can lie far higher. Over 8 eV ε₁ often grazes zero, so the plasmon can be many eV wide, and another zero could have counted. Its energy hasn't been tested against measurement."], "values": {"unscreened_plasma_energy_of_free_electrons_eV": 3.89, "least_unscreened_plasma_energy_over_polarisations_eV": 3.73, "polarisation_of_plasmon_and_onset": "none, as they are those of the mean ε", "lowest_plasmon_eV": 14.01, "interband_onset_eV": null, "reflectance_percent": {"450 nm": 43, "550 nm": 50, "633 nm": 49, "650 nm": 49}, "permittivity_at_633_nm": {"ε1": 9.3, "ε2": 20}, "interband_ε2": {"0.5 eV": 23, "0.75 eV": 26, "1 eV": 27, "1.25 eV": 20, "1.5 eV": 20, "2 eV": 21, "3 eV": 14, "5 eV": 15}, "colour_CIELAB": {"L*": 76, "a*": -2, "b*": 7, "C*": 7}, "sunlight_absorbed_by_an_opaque_piece_percent": 49, "daylight_through_a_10_nm_film_percent": 22, "width_of_hyperbolic_range_eV": 0.0, "absorption_of_a_small_sphere_in_water_um2_per_um3": {"400 to 700 nm": 12, "700 to 1350 nm": 5.1}, "mean_interband_ε2_from_800_to_2500_nm": 23}, "structure": {"cell": {"a": 7.876, "b": 4.526, "c": 7.457, "beta": 120.78}, "sites": [["Hf", "4i", 0.2525, 0, 0.8341], ["Ir", "2a", 0, 0, 0], ["Ir", "4i", 0.4607, 0, 0.262], ["Zn", "4i", 0.198, 0, 0.4003]], "relaxed_in": "r²SCAN", "starting_structure": "a calculated one from the Alexandria database"}, "ground_state": {"method": "r²SCAN", "program": "dft", "energy_above_hull_meV_per_atom": 87, "magnetic_order": "none"}, "notes_on_the_results": {"notes": ["The free electrons' plasma energy is 3.89 eV (4.1 at 3° from c, 3.9 along b and 3.7 nearly perpendicular to the bc plane). The mean ε₁ first rises through zero at 0.72 eV, but with an ε₂ of 29 that is too damped to count as a plasmon. The lowest zero that is sharp, or has little loss, is the plasmon at 14.01 eV.", "Up to 8 eV, the mean ε₂ of the transitions between bands has a local peak of 18 at 4.5 eV. It is already over 1 at 0.3 eV, the lowest energy that is looked at, so no onset is given. A clear window, in which it stays under 1 just above the plasmon, is looked for only where the plasmon lies under 5 eV.", "At 633 nm, depending on the polarisation, the reflectance runs from 47 to 52%, a contrast of 5 points.", "The absorption of a small sphere of it in water has no strong, clear peak between 0.5 and 5 eV, but rises to 36 μm² per μm³ by 5 eV. The sphere's plasmon needs ε₁ near −3.5 and a small ε₂.", "From 0.63 eV to 1.52 eV, ε₁ is negative for one polarisation and positive for another, and that is the widest of several such stretches. But to count as hyperbolic it has to be larger in size than ε₂ in both, and no such range is 0.05 eV wide. Within that stretch it comes nearest at 0.68 eV, where ε is −6.0 + 19i along b and 6.8 + 20i at 20° from a."]}, "run_times": {"this_property": ["r²SCAN single point with independent-particle optics (7 atoms, 576 k-points, 288-point k-mesh for the optics, 124 bands, k·p interpolation between the k-points): 3.3 min on 4 vCPUs (Intel Xeon)."]}}